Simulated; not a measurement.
{"formula": "VFe4Ga", "space_group": "C2/m", "property": "relaxed structure and formation energy", "method": {"name": "r²SCAN", "program": "dft", "known_error": "On magnetic metals in our tests, it missed measured formation enthalpies by 0.08 eV per atom and volumes by 2% on average. Its competing phases and elements may have used any of our builds. Put on one zero, their energies agreed within 0.13 meV per atom in nine of ten, but about one magnetic run in fifty ended in another state."}, "notes": ["A learned potential took the relaxation's first steps, and DFT finished it. No distortion of lower symmetry was looked for, except any that an order of spins or orbitals brings, so the crystal may be unstable against one.", "The hull is built from a list of measured and predicted phases of these elements, in the same method. Most of those were relaxed by a learned potential and then loosely by DFT, which in a few left the potential's cell as it was.", "In our tests the cohesive energies of 22 transition metals missed by 0.4 eV per atom on average, and a compound carries its elements' errors in proportion.", "The states at the Fermi level are averaged over about 0.1 eV.", "A label such as Fe1 counts that element's sites, in the structure's order.", "The formation energy is relative to bcc V, ferromagnetic bcc Fe and α-Ga.", "Our list of phases has no other structure of this formula, so none was compared.", "r²SCAN puts the magnetic metals Cr, Fe and Co too low in energy beside many of their compounds, so one that has been made can seem unstable, most of all where that element is among its competing phases. In our tests, the formation energies of CoSb, Co₂P, Zr₂Co, HfCo₂, FeGe, FeSi and Cr₃Si lay about 0.1 to 0.2 eV per atom above measured ones, but those of Pt's alloys with Cr or Fe (CrPt₃, FePt, FePt₃ and Fe₃Pt) lay about as far below.", "r²SCAN can give a metal moments that are too large, or that the real one lacks, and can choose the wrong order."], "values": {"formation_energy_eV_per_atom": -0.095, "energy_above_hull_meV_per_atom": 46, "cohesive_energy_eV_per_atom": 4.46, "band_gap_eV": 0.0, "states_at_fermi_level_per_eV_per_atom": 0.59, "unenhanced_sommerfeld_coefficient_mJ_per_K2_per_mol_of_atoms": 1.4, "density_g_per_cm3": 7.75, "volume_Å3_per_atom": 12.29, "magnetic_order": "ferrimagnetic", "kind_of_order_is_decided_in_this_method": true, "net_moment_μB_per_formula_unit": 8.06, "dimensions_of_bonding": 3, "is_polar": false, "nearest_neighbours_Å": {"Fe–Fe": 2.46, "V–Fe": 2.5, "Fe–Ga": 2.55}, "neighbours": {"V": "10 Fe (4 at 2.50, 4 at 2.54 and 2 at 2.82 Å), 2 Ga at 2.95 Å and 2 V at 2.95 Å", "Fe1": "9 Fe (4 at 2.46 to 2.51 and 5 at 2.88 to 3.01 Å), 2 V at 2.54 Å and 3 Ga (2 at 2.57 and 1 at 2.77 Å)", "Fe2": "9 Fe (4 at 2.46 to 2.48 and 5 at 2.88 to 3.01 Å), 3 V (2 at 2.50 and 1 at 2.82 Å) and 2 Ga at 2.55 Å", "Ga": "10 Fe (4 at 2.55, 4 at 2.57 and 2 at 2.77 Å), 2 V at 2.95 Å and 2 Ga at 2.95 Å"}, "lowest_mixture_of_other_formulas": [{"formula": "Fe3Ga", "space_group": "Pm-3m", "share_of_atoms": 0.444, "formation_energy_eV_per_atom": -0.126, "structure_is_from": "the Materials Project"}, {"formula": "VFe3", "space_group": "Immm", "share_of_atoms": 0.444, "formation_energy_eV_per_atom": -0.115, "structure_is_from": "our own calculations"}, {"formula": "VGa", "space_group": "P4/mmm", "share_of_atoms": 0.111, "formation_energy_eV_per_atom": -0.301, "structure_is_by_analogy": true}], "energy_above_that_mixture_meV_per_atom": 46}, "structure": {"cell": {"a": 8.955, "b": 2.951, "c": 5.895, "beta": 108.7}, "sites": [["V", "2a", 0, 0, 0], ["Fe", "4i", 0.3259, 0, 0.6697], ["Fe", "4i", 0.3322, 0, 0.1615], ["Ga", "2c", 0, 0, 0.5]], "relaxed_in": "r²SCAN", "before_relaxation": {"source": "a calculated one from the Alexandria database", "space_group": "C2/m", "cell": {"a": 8.967, "b": 2.926, "c": 5.836, "beta": 109.08}, "sites": [["V", "2a", 0, 0, 0], ["Fe", "4i", 0.328, 0, 0.6713], ["Fe", "4i", 0.3319, 0, 0.1579], ["Ga", "2c", 0, 0, 0.5]]}}, "run_times": {"relaxation_and_ground_state": ["The learned potential PET-OMat, first guess at the structure, which DFT may not use (6 atoms): 10 s on 4 vCPUs (AMD EPYC).", "r²SCAN single point (6 atoms, 120 k-points, spin-polarised): 22 s on 4 vCPUs (AMD EPYC).", "r²SCAN relaxation, 2 runs (6 atoms, 540 k-points, spin-polarised): 17 s (7 steps) and 21 s (8 steps) on 16 vCPUs (AMD EPYC).", "r²SCAN single point, 14 runs (6 atoms, 480 k-points, light settings): from 8 s to 37 s (spin-polarised) on 4 vCPUs (Intel Xeon), summing to 4.9 min.", "r²SCAN single point, 24 runs (spin-polarised): from 6 s to 22 s (both of those: 12 atoms, 240 k-points, light settings) on 16 vCPUs, summing to 4.7 min.", "r²SCAN single point with band energies, 2 runs (6 atoms, 1,152 k-points, spin-polarised): 14 s (bands at 435 k-points) and 18 s (bands at 434 k-points) on 16 vCPUs.", "Together these used 1.9 vCPU-hours."]}}